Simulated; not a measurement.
{"series": "Capture at the levels of Al_Si–F_O in α-quartz SiO₂", "what_changes": "the charge", "about": "These values are gathered from the members' own records, and the series may have further members that aren't given here. A pair of members is compared in the methods that have both. The methods disagree on it if two put it in opposite orders, each by more than any stated margin, and it's otherwise too close to tell if one is within that margin. Signs are counted likewise. A percentage is null where the mean size is within the margin. Agreement between methods doesn't show that they're right.", "quantities": [{"quantity": "the level above the valence band, in eV", "methods_and_checks": ["DFT, in supercells of 120 to 224 sites, with the screened hybrid HSE06, r²SCAN with 1/ε∞ of exact exchange (DD-r²SCAN), the middle-range hybrid HISS and plain r²SCAN. Each has its own band edges and its own curves, along the line between the two charges' minima. A small v is a vacancy. HSE06's levels passed their lab check, missing 55 measured ones, mostly in Si, Ge and GaN, by 0.13 eV on average (10% of the gap), while HISS's and r²SCAN's failed it. HSE06's differences within a host missed by 0.14 eV, nearly their own mean size, its only three in oxides were about 0.4 eV too shallow, and no gate oxide or silicon nitride was checked."], "members": [{"member": "(+1/0)", "note": "Its own record has further notes. It's outside the gap in r²SCAN.", "HSE06": 0.1, "DD-r²SCAN": 1.68, "HISS": 0.57, "r²SCAN": -0.18}, {"member": "(0/-1)", "note": "-1 is never the stable charge. Its own record has further notes.", "HSE06": 7.36, "DD-r²SCAN": 9.23, "HISS": 8.23, "r²SCAN": 6.37}, {"member": "(-1/-2)", "note": "-1 is never the stable charge. Its own record has further notes. In Al_Si–F_O(-2), F has left its site.", "HSE06": 6.07, "DD-r²SCAN": 7.98, "HISS": 6.88, "r²SCAN": 5.28}], "agreement": {"margin": 0.03, "all methods": {"on_each_pair's_order": {"agree": 3, "disagree": 0}}, "DD-r²SCAN against HSE06": {"on_each_member's_sign": {"agree": 3, "disagree": 0}, "on_each_pair's_order": {"agree": 3, "disagree": 0}, "mean_difference": 1.79, "mean_absolute_difference_as_percent_of_the_mean_size": 39.6, "mean_absolute_difference_in_changes_between_members_as_percent_of_their_mean_size": 4.5}, "HISS against HSE06": {"on_each_member's_sign": {"agree": 3, "disagree": 0}, "on_each_pair's_order": {"agree": 3, "disagree": 0}, "mean_difference": 0.717, "mean_absolute_difference_as_percent_of_the_mean_size": 15.9, "mean_absolute_difference_in_changes_between_members_as_percent_of_their_mean_size": 5.5}, "r²SCAN against HSE06": {"on_each_pair's_order": {"agree": 3, "disagree": 0}, "mean_difference": -0.687, "mean_absolute_difference_as_percent_of_the_mean_size": 15.2, "mean_absolute_difference_in_changes_between_members_as_percent_of_their_mean_size": 9.8}}}, {"quantity": "the mean of the two charges' relaxation energies, in eV", "methods_and_checks": ["DFT, in supercells of 120 to 224 sites, with the screened hybrid HSE06, r²SCAN with 1/ε∞ of exact exchange (DD-r²SCAN), the middle-range hybrid HISS and plain r²SCAN. Each has its own band edges and its own curves, along the line between the two charges' minima. A small v is a vacancy. These missed their lab check: 20 in HSE06, mostly in GaN, were too large by 0.17 eV on average (53% of their mean), as an offset and not a factor, though changes within a host were good to 28%."], "members": [{"member": "(+1/0)", "note": "Its own record has further notes. HSE06's, HISS's and r²SCAN's rest on an extended curve.", "HSE06": 0.99, "DD-r²SCAN": 1.63, "HISS": 1.49, "r²SCAN": 0.43}, {"member": "(0/-1)", "note": "-1 is never the stable charge. Its own record has further notes. HSE06's, DD-r²SCAN's, HISS's and r²SCAN's rest on an extended curve."}, {"member": "(-1/-2)", "note": "-1 is never the stable charge. Its own record has further notes. In Al_Si–F_O(-2), F has left its site.", "HSE06": 2.82, "DD-r²SCAN": 3.1, "HISS": 3.03, "r²SCAN": 2.64}]}, {"quantity": "the classical barrier to capturing an electron, in eV, where the level is in the gap and the curves give one under 2.5", "methods_and_checks": ["DFT, in supercells of 120 to 224 sites, with the screened hybrid HSE06, r²SCAN with 1/ε∞ of exact exchange (DD-r²SCAN), the middle-range hybrid HISS and plain r²SCAN. Each has its own band edges and its own curves, along the line between the two charges' minima. A small v is a vacancy. These missed their lab check: half of 16 in HSE06 were 0.12 to 2.3 eV where the measured activation energy is under 0.09, so a high one doesn't show that the real capture is slow."], "members": [{"member": "(+1/0)", "note": "Its own record has further notes. HSE06's is over 2.5."}, {"member": "(0/-1)", "note": "-1 is never the stable charge. Its own record has further notes. HSE06's, DD-r²SCAN's, HISS's and r²SCAN's rest on an extended curve."}, {"member": "(-1/-2)", "note": "-1 is never the stable charge. Its own record has further notes. In Al_Si–F_O(-2), F has left its site.", "DD-r²SCAN": 0.01, "HISS": 0.09}]}, {"quantity": "the classical barrier to capturing a hole, in eV, where the level is in the gap and the curves give one under 2.5", "methods_and_checks": ["DFT, in supercells of 120 to 224 sites, with the screened hybrid HSE06, r²SCAN with 1/ε∞ of exact exchange (DD-r²SCAN), the middle-range hybrid HISS and plain r²SCAN. Each has its own band edges and its own curves, along the line between the two charges' minima. A small v is a vacancy. These missed their lab check: half of 16 in HSE06 were 0.12 to 2.3 eV where the measured activation energy is under 0.09, so a high one doesn't show that the real capture is slow."], "members": [{"member": "(+1/0)", "note": "Its own record has further notes. HSE06's, DD-r²SCAN's and HISS's rest on an extended curve.", "DD-r²SCAN": 0.01}, {"member": "(0/-1)", "note": "-1 is never the stable charge. Its own record has further notes."}, {"member": "(-1/-2)", "note": "-1 is never the stable charge. Its own record has further notes. In Al_Si–F_O(-2), F has left its site. HSE06's is not found, as too few points count."}]}]}